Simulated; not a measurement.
{"formula": "ZnNiSiO4", "space_group": "Cmcm", "property": "orbital make-up of the electronic states", "method": {"name": "r²SCAN+U (U = 2.4 eV on Ni), with Löwdin's projections of the states", "program": "our DFT code", "known_error": "In our tests on eleven compounds of Cr to Ni, VASP's U, which acts on other orbitals than our DFT code's, gave the d states 1 to 9 points more of the valence edge, in one made the lowest empty state another band's, and moved the d states' centre up by up to 0.4 eV and the anion's p down by up to 0.6 in the five where those were compared, while another choice of orbitals often changes a share by 10 to 60% of itself."}, "notes": ["Our DFT code projects the states on free atoms' orbitals, made orthogonal by Löwdin's method, and our own script averages over energy, so counts and shares are approximate.", "A shell's centre is the mean energy of the middle 80% of its filled states, over all its element's atoms, and its marks are the means around their 10% and 90% points. Its count includes its share of the bonds, so a formally empty shell has one too.", "What a shell has below the lowest energy that is counted, as in the 2s bands of N, O and F, is left out, so its count can be short.", "In our tests against measurement (in arXiv:1505.05245 and arXiv:2007.11150), r²SCAN put the d states of Zn and Cd 1.6 to 3.2 eV too high.", "Energies are from the valence-band top, and states are counted down to −12 eV, or −17 for Zn 3d. A shell may have gaps between its marks, so its centre is a mean and needn't be a level. Weight in a distant band can pull a mark far out, and the centre too.", "The U lowers the filled states of the shell that it acts on and raises the empty ones, so these figures depend on its size.", "The shares of the highest filled and the lowest empty state are means over any states that are degenerate with them. Those within 0.3 eV can differ, since a flatter band nearby can outweigh that state.", "The remaining notes are on the crystal's structure and ground state.", "In our tests on oxides of divalent Mn or Ni, the gap in r²SCAN with a U was mostly too narrow, by up to 1.8 eV.", "r²SCAN+U can choose the wrong magnetic order, or give one to a crystal that really has none."], "caution": "Some of these results are doubtful; see the notes after them.", "structure": {"cell": {"a": 5.518, "b": 8.498, "c": 6.067}, "sites": [["Zn", "4c", 0, 0.332, 0.25], ["Ni", "4a", 0, 0, 0], ["Si", "4c", 0, 0.6486, 0.25], ["O", "8f", 0, 0.2391, 0.535], ["O", "8g", 0.2333, 0.5251, 0.25]], "relaxed_in": "r²SCAN+U (U = 2.4 eV on Ni)", "starting_structure": "a calculated one from the Alexandria database"}, "values": {"filled_shells": {"Zn 3d": {"electrons_per_atom": 9.9, "centre_eV": -4.85, "lower_mark_eV": -6.0, "upper_mark_eV": -2.7}, "Ni 3d": {"electrons_per_atom": 8.2, "centre_eV": -2.5, "lower_mark_eV": -5.2, "upper_mark_eV": -0.9}, "Si 3p": {"electrons_per_atom": 0.9, "centre_eV": -4.88, "lower_mark_eV": -6.5, "upper_mark_eV": -2.1}, "O 2p": {"electrons_per_atom": 5.2, "centre_eV": -3.32, "lower_mark_eV": -6.4, "upper_mark_eV": -0.8}}, "shares_within_0.3_eV_of_the_valence_band_top_percent": {"O 2p": 77, "Ni 3d": 19, "Zn 3d": 2, "the rest": 1}, "shares_within_0.3_eV_of_the_conduction_band_bottom_percent": {"O 2p": 5, "Si 3p": 1, "Ni 3d": 1, "Zn 3d": 1, "the rest": 92}, "shares_of_the_highest_filled_state_percent": {"O 2p": 81, "Ni 3d": 15, "Zn 3d": 2, "the rest": 1}, "shares_of_the_lowest_empty_state_percent": {"O 2p": 2, "Zn 3d": 1, "Si 3p": 1, "the rest": 96}}, "ground_state": {"method": "r²SCAN+U", "program": "our DFT code", "energy_above_hull_meV_per_atom": 35, "magnetic_order": "antiferromagnetic"}, "notes_on_the_results": {"notes": ["The rest of the states lies in shells that aren't named, such as most elements' outer s, or in no orbital, as between the atoms. At the conduction-band bottom it is so large that the named shells are a poor description. Most metals' empty p shells aren't projected on, so their neighbours' counts and shares take in part of that weight."]}, "run_times": {"this_property": ["Our DFT code, r²SCAN+U single point with density of states (28 atoms, 60 k-points, 594-point k-mesh for the density of states, spin-polarised): 1.8 min on 16 vCPUs (AMD EPYC)."]}}